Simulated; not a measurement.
{"series": "CHCHCH* → C2H2* + CH* on NiSi(111)", "what_changes": "the layer that covers the face", "about": "These values are gathered from the members' own records, and the series may have further members that aren't given here. A pair of members is compared in the methods that have both. The methods disagree on it if two put it in opposite orders, each by more than any stated margin, and it's otherwise too close to tell if one is within that margin. Signs are counted likewise. A percentage is null where the mean size is within the margin. Agreement between methods doesn't show that they're right.", "quantities": [{"quantity": "the top above the reactants, in eV", "methods_and_checks": ["Plane-wave PAW DFT. rev-vdW-DF2 made the structures and vibrations, from starts that learned potentials proposed, and r²SCAN+rVV10, optB88-vdW and RPBE are single points on those structures. optB88-vdW is close kin to rev-vdW-DF2, so their agreement shows little. RPBE has no dispersion, so it binds large fragments too weakly, to the slab and to each other. A star marks what is adsorbed. Energies are electronic, with no zero-point energy unless they say so. PET-MAD ran with D3 dispersion. A covered cell keeps its whole layer, and no barrier to getting through that is counted. Against 15 barriers of small molecules on Ru, Rh, Ir and NiAl, derived from measurements (three are those of functionals that match molecular beams, one of them RPBE), the mean absolute error was 0.41 eV (46% of the mean size) in rev-vdW-DF2, 0.50 (55%) in r²SCAN+rVV10, 0.35 (39%) in optB88-vdW and 0.16 (18%) in RPBE. On average rev-vdW-DF2 put the 7 from the gas 0.56 eV (77%) too low, the 5 splittings on the surface 0.29 eV (31%) too low and the 3 recombinations 0.28 eV (22%) too high. In rev-vdW-DF2, 29 differences between them of over 0.2 eV (0.87 on average) were 58% off, and 86% had the right sign. So rev-vdW-DF2 missed our pass mark (0.2 eV and 25%, with differences under 50% off and 85% right in sign). RPBE met it. Trends between faces are barely tested. No measured case had a halogen, a precursor or a large ligand, or was on Mo or a silicide. That check is of clean faces. Among spectators only two values were checked, water's binding among O on Ru and CO's barrier to burning among O on Rh (with 0.44 of a layer, against the measured 0.5), and the mean absolute error was 0.18 eV (20% of the mean size) in rev-vdW-DF2, 0.33 (37%) in r²SCAN+rVV10, 0.18 (21%) in optB88-vdW and 0.27 (30%) in RPBE. These are too few for a pass."], "members": [{"member": "none", "rev-vdW-DF2": 1.6, "r²SCAN+rVV10": 1.6, "optB88-vdW": 1.67, "RPBE": 1.78}, {"member": "Si*, 15 in the cell, or 13.0 a nm²", "rev-vdW-DF2": 1.7, "r²SCAN+rVV10": 1.83, "optB88-vdW": 1.71, "RPBE": 1.81}], "agreement": {"margin": 0.05, "all methods but RPBE": {"on_each_member's_sign": {"agree": 2, "disagree": 0}, "on_each_pair's_order": {"agree": 0, "disagree": 0, "too_close_to_tell": 1}}, "all methods": {"on_each_member's_sign": {"agree": 2, "disagree": 0}, "on_each_pair's_order": {"agree": 0, "disagree": 0, "too_close_to_tell": 1}}, "r²SCAN+rVV10 against rev-vdW-DF2": {"on_each_member's_sign": {"agree": 2, "disagree": 0}, "on_each_pair's_order": {"agree": 1, "disagree": 0}, "mean_difference": 0.065, "mean_absolute_difference_as_percent_of_the_mean_size": 3.9, "mean_absolute_difference_in_changes_between_members_as_percent_of_their_mean_size": 130.0}, "optB88-vdW against rev-vdW-DF2": {"on_each_member's_sign": {"agree": 2, "disagree": 0}, "on_each_pair's_order": {"agree": 0, "disagree": 0, "too_close_to_tell": 1}, "mean_difference": 0.04, "mean_absolute_difference_as_percent_of_the_mean_size": 2.4, "mean_absolute_difference_in_changes_between_members_as_percent_of_their_mean_size": 60.0}, "RPBE against rev-vdW-DF2": {"on_each_member's_sign": {"agree": 2, "disagree": 0}, "on_each_pair's_order": {"agree": 0, "disagree": 0, "too_close_to_tell": 1}, "mean_difference": 0.145, "mean_absolute_difference_as_percent_of_the_mean_size": 8.8, "mean_absolute_difference_in_changes_between_members_as_percent_of_their_mean_size": 70.0}}}]}